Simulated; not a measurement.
{"formula": "Tm2In", "space_group": "P6_3/mmc", "property": "electric field gradients and quadrupole couplings", "method": {"name": "r²SCAN", "program": "our DFT code", "known_error": "In our tests on 74 crystals, none a known magnet or with a U, 83 quadrupole couplings lay typically 10% from the measured ones, but small ones can be far off, and in four salts with nearly degenerate d orbitals Fe's Mössbauer splittings were mostly 1.6 to 3 times too large."}, "notes": ["The gradients are for atoms at rest. Vzz is the tensor's principal value of largest size. A coupling is the size of eQVzz/h, for the isotope's tabulated quadrupole moment Q (Stone, IAEA, INDC(NDS)-0833, 2021). A site's number counts its element's sites in the structure's order.", "Spin–orbit coupling is left out, which can move the gradients at and beside In. In our tests it moved some heavy elements' by next to nothing, and Bi's in Bi₂Se₃ by over half.", "The gradients are those of the magnetic state, whose order, uneven filling of the orbitals or slight distortion can give a site a gradient or an asymmetry that the structure's symmetry forbids. Where it makes a site's atoms differ, the largest is given. An NQR line leaves out the hyperfine field of that order, which would split it.", "In our tests on five metals of lanthanides with 4f in the core, each relaxed in both codes, our DFT code's and VASP's gradients at atoms other than the lanthanide and Pt differed by up to a quarter, and small ones and their asymmetries by more.", "Any hyperfine field from the 4f moments of Tm is left out.", "The remaining notes are on the crystal's structure and ground state.", "Tm is calculated as trivalent, with its 4f electrons held in the core, so their moment and levels are left out. Its PAW file is pslibrary's, regenerated with an added f projector that was set by agreement with VASP."], "caution": "Some of these results are doubtful; see the notes after them.", "structure": {"cell": {"a": 5.282, "c": 6.619}, "sites": [["Tm", "2a", 0, 0, 0], ["Tm", "2c", "1/3", "2/3", 0.25], ["In", "2d", "1/3", "2/3", 0.75]], "relaxed_in": "r²SCAN", "starting_structure": "a measured one from the Crystallography Open Database"}, "values": {"sites": {"Tm1": {"Vzz_1e21_V_per_m2": null}, "Tm2": {"Vzz_1e21_V_per_m2": null}, "In": {"Vzz_1e21_V_per_m2": 1.73, "asymmetry": 0.0, "Vzz_axis": "along c (towards a neighbouring Tm)", "isotope": "115In", "quadrupole_coupling_size_MHz": 32.3, "highest_NQR_line_MHz": 5.39}}}, "ground_state": {"method": "r²SCAN", "program": "our DFT code", "energy_above_hull_meV_per_atom": 0, "magnetic_order_without_4f_moments": "ferromagnetic", "kind_of_order_is_decided_in_this_method": false}, "notes_on_the_results": {"notes": ["In 10²¹ V/m², Vzz comes out as −5.3 (asymmetry 0.00) at Tm1 and +4.94 (asymmetry 0.00) at Tm2. That isn't given as a value, since the 4f electrons are frozen as a round shell, which leaves out their own gradient.", "By Löwdin's projections, In's p orbital along the axis of Vzz holds 0.88 electrons, and the two across it 0.92 each on average. These counts move charge from anions to cations, so they compare only between sites with like neighbours, and to about 0.03 electron. In our tests an imbalance of under 0.2 electron followed the gradient poorly.", "The remaining notes are on the crystal's structure and ground state.", "The magnetic order is undecided, since the lowest states are too close to rank with confidence. DFT often gives a metal weak moments, outside its 4f shells, that the real one lacks, so this one's may not be real."]}, "run_times": {"this_property": ["Our DFT code, r²SCAN single point with electric field gradients, 2 runs (6 atoms, spin-polarised): 20 s (1,440 k-points) and 98 s (3,328 k-points) on 16 vCPUs.", "Our DFT code, r²SCAN single point (6 atoms, 800 k-points, spin-polarised): 57 s on 4 vCPUs (AMD EPYC).", "Together these used 35 vCPU-minutes."]}}